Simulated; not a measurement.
{"formula": "Sc2CoIn", "space_group": "P4/mmm", "property": "vacancy", "of": {"defect": "Sc vacancy", "charge": 0}, "method": {"name": "r²SCAN supercell, relaxed in a fixed cell", "program": "dft", "known_error": "In 25 pure metals the vacancy's energy was 0.3 eV from the measured one on average and up to 1.1 eV off; no alloy or metallic compound was checked, and of magnetic compounds only two oxides, whose O vacancies were 0.3 and 0.9 eV too high."}, "notes": ["It is in a ferromagnetic supercell of 48 atoms that repeats every 10.2 Å.", "In the compound the chemical potential of Sc is at most its element's, and wherever it is lower, the vacancy costs less by as much.", "The remaining notes are on the crystal's structure and ground state.", "r²SCAN can give a metal moments that are too large, or that the real one lacks, and can choose the wrong order."], "caution": "The crystal's structure or ground state is in some doubt; see the notes after the results.", "values": {"formation_energy_with_its_atom_put_in_its_element_eV": 2.47, "the_same_with_no_atom_moved_eV": 2.94, "element_as": "hcp Sc (space group P6_3/mmc, ferromagnetic in r²SCAN, unlike the real metal; the moments lower that metal by about 40 meV per Sc atom)", "change_of_net_moment_muB": 0.2}, "structure": {"cell": {"a": 3.276, "c": 7.121}, "sites": [["Sc", "2g", 0, 0, 0.2111], ["Co", "1c", 0.5, 0.5, 0], ["In", "1d", 0.5, 0.5, 0.5]], "relaxed_in": "r²SCAN", "starting_structure": "a calculated one from the Open Quantum Materials Database"}, "ground_state": {"method": "r²SCAN", "program": "dft", "energy_above_hull_meV_per_atom": 0, "magnetic_order": "ferromagnetic", "kind_of_order_is_decided_in_this_method": false}, "notes_on_the_results": {"notes": ["Relaxing moves the nearest atoms: 4 Co by 0.19 Å outwards on average; 5 Sc by 0.08 to 0.41 Å inwards; 4 In by 0.09 Å inwards on average.", "A learned potential (PET-OMat) gave DFT its first guess, and found no other low minimum by pushing the atoms around this vacancy. From the undistorted crystal, DFT reached the same energy.", "The remaining notes are on the crystal's structure and ground state.", "The magnetic order is undecided, since the lowest states are too close to rank with confidence."]}, "run_times": {"this_property": ["The learned potential PET-OMat, relaxations of a supercell with a vacancy (47 atoms, 1 defect position): 24 s on 16 vCPUs (AMD EPYC).", "r²SCAN relaxation in a fixed cell, 3 runs (3×3×3 k-mesh, spin-polarised): from 2.6 min (48 atoms, 4 steps) to 3.3 min (47 atoms, 5 steps) on 16 vCPUs (AMD EPYC), summing to 8.8 min.", "r²SCAN single point, 3 runs (spin-polarised): from 43 s (4 atoms, 2,160 k-points) to 10 min (47 atoms, 180 k-points) on 16 vCPUs (AMD EPYC), summing to 13 min.", "r²SCAN single point (4 atoms, 324 k-points, spin-polarised): 19 s on 4 vCPUs (AMD EPYC).", "Together these used 5.9 vCPU-hours.", "Its runs, timed or not, include those on the perfect crystal, but not any shared ones behind its element's energy."]}}